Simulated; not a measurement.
{"material": "YPd₃ on AlGaN₂(0001)", "family": "contacts to nitride semiconductors", "design": {"semiconductor": "AlGaN2", "face": "(0001)", "contact": "YPd3"}, "name": "YPd₃ on AlGaN₂(0001)", "semiconductor": "AlGaN2", "semiconductor_face": "(0001)", "contact": "YPd3", "contact_structure": "relaxed from COD 1522384", "contact_space_group": "Pm-3m", "spin": "none, so any magnetic order is left out", "terminating_element": null, "segregated_element": null, "method": "Periodic cells of alternating semiconductor and contact, each with two interfaces and its own orientation of the contact, which takes the strain. The learned potential PET-MAD chose each cell's endings and arrangement. Our DFT code then relaxed all but the semiconductor's middle in r²SCAN (PAW, 480 eV). A barrier joins r²SCAN's Fermi level to the bulk's HSE06 band edges through the electrostatic potential in that middle, with spin–orbit coupling in the valence edge. It is the named face's, and the interface energy is the mean of that face's and the opposite one's. The interface energy is against the bulk semiconductor and the strained contact, whose strain energy is the learned potential's, at the chemical potentials given, which are in the middle of any range that is left free, and against the pure element for any added atoms. That with no reservoir has each cell at the potentials that favour it least, of those that the two crystals allow with the difference between the two mixed elements held as given. A relaxation has settled once its forces are under 0.12 eV/Å and the next step promises under 0.03 eV, or once they are under 0.35 eV/Å and two steps have gained under 0.03 eV.", "check_against_measurements": {"summary": "This method failed its comparison with measurements on such contacts. Against published electron barriers of 13 contacts on GaN and AlN, it was 1.16 eV off (root mean square), though studies of n-type and p-type layers differ by more than that among themselves. Within one study, the difference between two contacts was 1.00 eV off, which is worse than the 0.42 eV of predicting none. AlGaN₂, BN, most compounds and interface energies are unchecked. That comparison came before the search was made to favour stoichiometric faces, and a rerun of most of its cases was still worse than predicting none. The calculated gaps of GaN and AlN are 3.15 and 5.61 eV, against a measured 3.43 (Liu et al., MRS Proceedings) and 6.02 (Physical Review B 82, 075208, 2010). So these values are this method's, and aren't known to be a real contact's.", "properties": {}}, "notes": ["with one cell, the barrier is that of the arrangement found, and another search could give a different one", "across this face the ordered alloy is a stack of pure planes, and each face is tried with only three of its four endings, so which parent compound's layer the contact meets, and a surplus of up to a plane, needn't be a preference", "on this polar face the barrier is rough, as the potential's slope in the semiconductor's middle is followed in a straight line to the face", "every interface is clean and at 0 K; the search lets the outer 3 to 4 Å of each crystal mix, which for a reactive metal can take up most or all of the contact, as that may be only 11 Å thick", "the search is short and can miss the lowest arrangement, and the barriers have no image lowering or band bending", "the k-mesh is shifted to leave out the zone's centre, so states at a band's very edge aren't sampled; a negative barrier means that the Fermi level lies in the band, and its size is rough", "VASP supplied the band edges' small steps from the k-mesh to the true extrema, and the spin–orbit shift", "the two mixed elements' chemical potentials differ as the energies of formation of AlN and GaN do, or as nearly as the contact allows", "in choosing the cells, any more or less N than a stoichiometric face has was priced at whichever end of the semiconductor's range of chemical potentials favours it least", "AlGaN₂ is an ordered crystal, which stands for the alloy with equal parts", "the search could add or remove outer atoms, so the element that meets the contact needn't be the one that usually ends this face"], "electron_barrier_eV": 1.9, "hole_barrier_eV": 2.29, "hse06_band_gap_eV": 4.18, "interface_energy_J_per_m2": 1.44, "interface_energy_with_no_reservoir_J_per_m2": 2.36, "values_are": "means over the cells", "cells_without_a_result": 0, "barrier_standard_error_eV": 0.27, "barrier_standard_error_is": "from the 0.27 eV by which such a contact's cells usually scatter", "chemical_potentials_against_the_elements_eV": {"Al": -2.6, "Ga": -0.65, "N": -0.65, "Y": -1.81, "Pd": -0.6}, "cells": [{"contact_face": "(110)", "contact_strains_percent": [2.4, -5.9], "area_angstrom2": 68.5, "formula": "Al32Ga41N72Pd36Y16", "electron_barrier_eV": 1.9, "hole_barrier_eV": 2.29, "interface_energy_J_per_m2": 1.44, "rough_electron_barrier_at_the_opposite_face_eV": 1.35, "k_mesh": [6, 2, 1], "largest_force_eV_per_angstrom": 0.091, "relaxation_settled": true, "thickest_mixed_layer_angstrom": 0.3, "contact_atoms": 52, "contact_atoms_over_3.6_angstrom_from_the_semiconductors": 39, "structure_from_the_learned_potential": {"lattice_angstrom": [[0.0, 5.448, 0.0], [-12.582, 0.0, 0.0], [5.808, -0.452, 37.481]], "species": ["Y", "Y", "Pd", "Y", "Pd", "Pd", "Pd", "Pd", "Pd", "Pd", "Pd", "Pd", "Y", "Y", "Y", "Ga", "Y", "N", "N", "N", "N", "N", "N", "N", "N", "Ga", "Ga", "Ga", "Ga", "Ga", "Ga", "Ga", "Ga", "N", "N", "N", "N", "N", "N", "N", "N", "Al", "Al", "Al", "Al", "Al", "Al", "Al", "Al", "N", "N", "N", "N", "N", "N", "N", "N", "Ga", "Ga", "Ga", "Ga", "Ga", "Ga", "Ga", "Ga", "N", "N", "N", "N", "N", "N", "N", "N", "Al", "Al", "Al", "Al", "Al", "Al", "Al", "Al", "N", "N", "N", "N", "N", "N", "N", "N", "Ga", "Ga", "Ga", "Ga", "Ga", "Ga", "Ga", "Ga", "N", "N", "N", "N", "N", "N", "N", "N", "Al", "Al", "Al", "Al", "Al", "Al", "Al", "Al", "N", "N", "N", "N", "N", "N", "N", "N", "Ga", "Ga", "Ga", "Ga", "Ga", "Ga", "Ga", "Ga", "Al", "Al", "N", "N", "N", "Al", "N", "N", "N", "N", "N", "Al", "Al", "Al", "Al", "Al", "Ga", "N", "N", "N", "Ga", "N", "N", "Ga", "Ga", "N", "N", "Ga", "Ga", "N", "Ga", "Ga", "Pd", "Y", "Y", "Y", "Pd", "Pd", "Pd", "Pd", "Pd", "Pd", "Pd", "Pd", "Y", "Y", "Pd", "Pd", "Pd", "Y", "Pd", "Pd", "Pd", "Pd", "Pd", "Pd", "Pd", "Pd", "Pd", "Y", "Y", "Y", "Pd", "Pd", "Pd", "Pd", "Pd", "Pd"], "cartesian_positions_angstrom": [[-0.281, 0.716, -15.722], [-8.672, 0.706, -15.581], [-4.493, 3.432, -15.668], [-4.491, 0.705, -15.636], [-0.248, 3.429, -15.604], [-8.707, 3.42, -15.552], [-2.367, 2.16, -14.35], [-2.312, 4.745, -14.303], [-6.6, 4.663, -14.251], [-10.812, 4.798, -14.256], [-6.568, 2.074, -14.167], [-10.795, 2.075, -14.196], [-4.392, 3.443, -12.716], [-8.895, 3.658, -12.404], [-12.462, 3.546, -12.408], [-6.495, 0.562, -12.31], [-1.796, 0.801, -12.071], [-11.011, 2.733, -10.698], [-0.069, 5.344, -10.679], [-9.4, 5.362, -10.637], [-1.536, 2.647, -10.624], [-7.887, 2.777, -10.542], [-4.703, 2.804, -10.522], [-3.148, 0.001, -10.507], [-6.296, 0.095, -10.46], [-9.441, 1.742, -9.974], [-10.975, 4.535, -9.904], [-12.503, 1.735, -9.877], [-6.304, 1.947, -9.832], [-4.722, 4.608, -9.798], [-1.598, 4.435, -9.795], [-3.198, 1.852, -9.789], [-7.868, 4.576, -9.777], [-9.443, 1.804, -7.97], [-11.014, 4.53, -7.948], [-12.57, 1.786, -7.942], [-6.289, 1.843, -7.885], [-4.724, 4.562, -7.87], [-1.572, 4.512, -7.885], [-3.144, 1.823, -7.873], [-7.857, 4.555, -7.862], [-10.994, 2.712, -7.349], [-7.882, 2.723, -7.322], [-9.448, 0.009, -7.327], [-12.57, 5.426, -7.318], [-6.295, 0.028, -7.285], [-3.144, 5.447, -7.29], [-4.728, 2.742, -7.284], [-1.556, 2.7, -7.298], [-9.447, 0.003, -5.445], [-11.011, 2.722, -5.462], [-6.294, 5.457, -5.415], [-7.876, 2.724, -5.438], [-3.14, 5.448, -5.422], [-4.717, 2.729, -5.415], [0.002, -0.004, -5.444], [-1.563, 2.716, -5.43], [-11.008, 4.534, -4.758], [-12.571, 1.811, -4.753], [-7.872, 4.542, -4.757], [-9.442, 1.816, -4.755], [-4.72, 4.547, -4.744], [-6.3, 1.826, -4.747], [-1.567, 4.537, -4.75], [-3.143, 1.818, -4.746], [-11.009, 4.54, -2.798], [-12.582, 1.816, -2.798], [-7.864, 4.54, -2.798], [-9.436, 1.816, -2.798], [-4.718, 4.54, -2.798], [-6.291, 1.816, -2.798], [-1.573, 4.54, -2.798], [-3.145, 1.816, -2.798], [-9.436, 0.0, -2.226], [-11.009, 2.724, -2.226], [-6.291, 5.448, -2.226], [-7.864, 2.724, -2.226], [-3.145, 5.448, -2.226], [-4.718, 2.724, -2.226], [0.0, 0.0, -2.226], [-1.573, 2.724, -2.226], [-9.436, 0.0, -0.334], [-11.009, 2.724, -0.334], [-6.291, 5.448, -0.334], [-7.864, 2.724, -0.334], [-3.145, 5.448, -0.334], [-4.718, 2.724, -0.334], [0.0, 0.0, -0.334], [-1.573, 2.724, -0.334], [-11.009, 4.54, 0.334], [-12.582, 1.816, 0.334], [-7.864, 4.54, 0.334], [-9.436, 1.816, 0.334], [-4.718, 4.54, 0.334], [-6.291, 1.816, 0.334], [-1.573, 4.54, 0.334], [-3.145, 1.816, 0.334], [-11.009, 4.54, 2.3], [-12.582, 1.816, 2.3], [-7.864, 4.54, 2.3], [-9.436, 1.816, 2.3], [-4.718, 4.54, 2.3], [-6.291, 1.816, 2.3], [-1.573, 4.54, 2.3], [-3.145, 1.816, 2.3], [-9.436, 0.0, 2.872], [-11.009, 2.724, 2.872], [-6.291, 5.448, 2.872], [-7.864, 2.724, 2.872], [-3.145, 5.448, 2.872], [-4.718, 2.724, 2.872], [0.0, 0.0, 2.872], [-1.573, 2.724, 2.872], [-9.442, 0.009, 4.781], [-11.008, 2.724, 4.776], [-6.301, 5.453, 4.772], [-7.871, 2.72, 4.77], [-3.141, 5.451, 4.769], [-4.721, 2.713, 4.764], [0.006, 0.008, 4.78], [-1.565, 2.717, 4.767], [-11.007, 4.535, 5.435], [-12.574, 1.825, 5.446], [-7.874, 4.533, 5.417], [-9.44, 1.826, 5.448], [-4.722, 4.533, 5.383], [-6.3, 1.824, 5.428], [-1.564, 4.532, 5.403], [-3.141, 1.824, 5.417], [-1.572, 2.734, 7.993], [-7.871, 2.741, 8.015], [-4.721, 4.522, 7.333], [-1.566, 4.52, 7.365], [-7.873, 4.529, 7.385], [-10.998, 2.735, 8.041], [-11.008, 4.534, 7.418], [-3.137, 1.823, 7.402], [-6.3, 1.828, 7.418], [-9.437, 1.835, 7.441], [0.009, 1.832, 7.445], [-4.714, 2.735, 7.946], [-3.149, 5.423, 7.854], [-6.286, 5.428, 7.873], [-9.431, 5.455, 7.945], [-0.013, 5.442, 7.922], [-3.177, 1.667, 10.442], [-3.169, 5.369, 9.709], [-6.262, 5.388, 9.739], [-9.425, 5.455, 9.824], [-6.255, 1.714, 10.419], [-0.062, 5.428, 9.802], [-4.707, 2.716, 9.896], [-9.401, 1.74, 10.704], [-0.016, 1.747, 10.568], [-10.992, 2.744, 10.033], [-7.848, 2.748, 10.006], [-4.711, 4.553, 10.568], [-11.02, 4.654, 10.548], [-1.595, 2.719, 9.985], [-7.849, 4.647, 10.595], [-1.624, 4.602, 10.599], [-6.313, 5.63, 12.581], [-2.696, 2.932, 13.158], [-7.276, 2.879, 13.103], [-11.11, 2.92, 13.112], [-12.037, 5.688, 12.673], [-3.339, 5.627, 12.644], [-9.165, 5.783, 12.935], [-0.772, 4.307, 14.598], [-4.94, 4.246, 14.492], [-4.932, 1.584, 14.474], [-0.791, 1.589, 14.591], [-9.16, 3.545, 14.924], [-7.204, 5.668, 15.699], [-11.046, 5.702, 15.733], [-2.878, 2.949, 16.005], [-11.464, 2.953, 16.057], [-6.846, 2.923, 16.023], [-2.906, 5.669, 15.959], [-4.944, 1.585, 17.448], [-9.148, 1.689, 17.293], [-0.803, 1.582, 17.463], [-4.959, 4.346, 17.43], [-9.157, 4.41, 17.5], [-0.796, 4.358, 17.457], [-7.057, 5.722, 18.788], [-11.267, 5.719, 18.832], [-2.871, 5.701, 18.937], [-7.043, 2.987, 18.93], [-11.286, 2.984, 18.913], [-2.864, 2.975, 18.936], [-4.956, 4.354, 20.347], [-9.166, 4.348, 20.337], [-0.782, 4.357, 20.373], [-4.954, 1.616, 20.37], [-9.167, 1.603, 20.268], [-0.785, 1.616, 20.403]]}, "structure_relaxed_in_r2scan": {"lattice_angstrom": [[0.0, 5.448, 0.0], [-12.582, 0.0, 0.0], [5.74, -0.475, 37.472]], "species": ["Y", "Y", "Pd", "Y", "Pd", "Pd", "Pd", "Pd", "Pd", "Pd", "Pd", "Pd", "Y", "Y", "Y", "Ga", "Y", "N", "N", "N", "N", "N", "N", "N", "N", "Ga", "Ga", "Ga", "Ga", "Ga", "Ga", "Ga", "Ga", "N", "N", "N", "N", "N", "N", "N", "N", "Al", "Al", "Al", "Al", "Al", "Al", "Al", "Al", "N", "N", "N", "N", "N", "N", "N", "N", "Ga", "Ga", "Ga", "Ga", "Ga", "Ga", "Ga", "Ga", "N", "N", "N", "N", "N", "N", "N", "N", "Al", "Al", "Al", "Al", "Al", "Al", "Al", "Al", "N", "N", "N", "N", "N", "N", "N", "N", "Ga", "Ga", "Ga", "Ga", "Ga", "Ga", "Ga", "Ga", "N", "N", "N", "N", "N", "N", "N", "N", "Al", "Al", "Al", "Al", "Al", "Al", "Al", "Al", "N", "N", "N", "N", "N", "N", "N", "N", "Ga", "Ga", "Ga", "Ga", "Ga", "Ga", "Ga", "Ga", "Al", "Al", "N", "N", "N", "Al", "N", "N", "N", "N", "N", "Al", "Al", "Al", "Al", "Al", "Ga", "N", "N", "N", "Ga", "N", "N", "Ga", "Ga", "N", "N", "Ga", "Ga", "N", "Ga", "Ga", "Pd", "Y", "Y", "Y", "Pd", "Pd", "Pd", "Pd", "Pd", "Pd", "Pd", "Pd", "Y", "Y", "Pd", "Pd", "Pd", "Y", "Pd", "Pd", "Pd", "Pd", "Pd", "Pd", "Pd", "Pd", "Pd", "Y", "Y", "Y", "Pd", "Pd", "Pd", "Pd", "Pd", "Pd"], "cartesian_positions_angstrom": [[-0.251, 0.718, -15.73], [-8.647, 0.712, -15.624], [-4.463, 3.425, -15.678], [-4.452, 0.701, -15.636], [-0.218, 3.431, -15.613], [-8.67, 3.425, -15.574], [-2.324, 2.159, -14.341], [-2.282, 4.734, -14.287], [-6.572, 4.662, -14.278], [-10.765, 4.811, -14.268], [-6.556, 2.073, -14.175], [-10.743, 2.088, -14.209], [-4.397, 3.394, -12.733], [-8.827, 3.644, -12.463], [-12.417, 3.522, -12.48], [-6.422, 0.543, -12.347], [-1.778, 0.788, -12.07], [-11.028, 2.731, -10.646], [-0.062, 5.35, -10.632], [-9.405, 5.373, -10.595], [-1.533, 2.639, -10.574], [-7.895, 2.786, -10.522], [-4.699, 2.796, -10.511], [-3.132, -0.003, -10.475], [-6.289, 0.092, -10.47], [-9.451, 1.755, -9.98], [-10.979, 4.533, -9.904], [-12.509, 1.74, -9.86], [-6.31, 1.939, -9.852], [-4.718, 4.603, -9.815], [-1.581, 4.429, -9.792], [-3.19, 1.847, -9.787], [-7.868, 4.584, -9.787], [-9.439, 1.808, -7.947], [-11.012, 4.529, -7.919], [-12.572, 1.786, -7.906], [-6.291, 1.84, -7.882], [-4.726, 4.562, -7.864], [-1.57, 4.511, -7.862], [-3.148, 1.822, -7.855], [-7.854, 4.559, -7.852], [-10.992, 2.712, -7.35], [-7.88, 2.726, -7.334], [-9.447, 0.011, -7.335], [-12.567, 5.426, -7.317], [-6.293, 0.028, -7.294], [-3.144, 5.444, -7.301], [-4.731, 2.742, -7.297], [-1.558, 2.698, -7.299], [-9.444, 0.002, -5.436], [-11.009, 2.722, -5.447], [-6.29, 5.458, -5.408], [-7.873, 2.724, -5.433], [-3.14, 5.446, -5.417], [-4.717, 2.73, -5.412], [0.003, -0.007, -5.429], [-1.563, 2.715, -5.417], [-11.005, 4.533, -4.763], [-12.57, 1.809, -4.758], [-7.87, 4.542, -4.765], [-9.44, 1.815, -4.763], [-4.719, 4.546, -4.751], [-6.299, 1.826, -4.755], [-1.567, 4.535, -4.756], [-3.144, 1.816, -4.754], [-11.009, 4.54, -2.798], [-12.582, 1.816, -2.798], [-7.864, 4.54, -2.798], [-9.436, 1.816, -2.798], [-4.718, 4.54, -2.798], [-6.291, 1.816, -2.798], [-1.573, 4.54, -2.798], [-3.145, 1.816, -2.798], [-9.436, 0.0, -2.226], [-11.009, 2.724, -2.226], [-6.291, 5.448, -2.226], [-7.864, 2.724, -2.226], [-3.145, 5.448, -2.226], [-4.718, 2.724, -2.226], [0.0, 0.0, -2.226], [-1.573, 2.724, -2.226], [-9.436, 0.0, -0.334], [-11.009, 2.724, -0.334], [-6.291, 5.448, -0.334], [-7.864, 2.724, -0.334], [-3.145, 5.448, -0.334], [-4.718, 2.724, -0.334], [0.0, 0.0, -0.334], [-1.573, 2.724, -0.334], [-11.009, 4.54, 0.334], [-12.582, 1.816, 0.334], [-7.864, 4.54, 0.334], [-9.436, 1.816, 0.334], [-4.718, 4.54, 0.334], [-6.291, 1.816, 0.334], [-1.573, 4.54, 0.334], [-3.145, 1.816, 0.334], [-11.009, 4.54, 2.3], [-12.582, 1.816, 2.3], [-7.864, 4.54, 2.3], [-9.436, 1.816, 2.3], [-4.718, 4.54, 2.3], [-6.291, 1.816, 2.3], [-1.573, 4.54, 2.3], [-3.145, 1.816, 2.3], [-9.436, 0.0, 2.872], [-11.009, 2.724, 2.872], [-6.291, 5.448, 2.872], [-7.864, 2.724, 2.872], [-3.145, 5.448, 2.872], [-4.718, 2.724, 2.872], [0.0, 0.0, 2.872], [-1.573, 2.724, 2.872], [-9.44, 0.01, 4.774], [-11.007, 2.726, 4.768], [-6.299, 5.453, 4.762], [-7.869, 2.721, 4.761], [-3.139, 5.45, 4.759], [-4.72, 2.714, 4.754], [0.009, 0.009, 4.769], [-1.563, 2.717, 4.758], [-11.007, 4.536, 5.446], [-12.572, 1.824, 5.456], [-7.871, 4.534, 5.428], [-9.438, 1.827, 5.458], [-4.721, 4.534, 5.393], [-6.298, 1.824, 5.435], [-1.561, 4.532, 5.412], [-3.139, 1.824, 5.424], [-1.57, 2.734, 8.01], [-7.865, 2.74, 8.038], [-4.719, 4.523, 7.329], [-1.563, 4.522, 7.356], [-7.868, 4.53, 7.38], [-10.997, 2.737, 8.062], [-11.005, 4.536, 7.41], [-3.135, 1.826, 7.385], [-6.298, 1.829, 7.403], [-9.434, 1.838, 7.431], [0.012, 1.832, 7.434], [-4.712, 2.733, 7.964], [-3.145, 5.429, 7.87], [-6.283, 5.433, 7.896], [-9.428, 5.457, 7.962], [-0.01, 5.442, 7.947], [-3.168, 1.674, 10.481], [-3.157, 5.379, 9.709], [-6.254, 5.399, 9.75], [-9.421, 5.463, 9.821], [-6.245, 1.724, 10.47], [-0.054, 5.433, 9.814], [-4.702, 2.719, 9.884], [-9.396, 1.751, 10.725], [-0.022, 1.762, 10.59], [-10.991, 2.749, 10.021], [-7.84, 2.749, 9.99], [-4.696, 4.553, 10.568], [-11.007, 4.655, 10.578], [-1.59, 2.724, 9.953], [-7.848, 4.645, 10.61], [-1.622, 4.592, 10.622], [-6.328, 5.602, 12.591], [-2.771, 2.905, 13.164], [-7.325, 2.838, 13.101], [-11.127, 2.877, 13.103], [-12.1, 5.653, 12.666], [-3.343, 5.601, 12.66], [-9.203, 5.709, 12.897], [-0.804, 4.261, 14.567], [-4.984, 4.216, 14.492], [-4.971, 1.55, 14.475], [-0.83, 1.556, 14.559], [-9.197, 3.583, 14.889], [-7.233, 5.644, 15.699], [-11.109, 5.671, 15.723], [-2.912, 2.916, 15.994], [-11.475, 2.921, 16.021], [-6.91, 2.897, 16.003], [-2.935, 5.638, 15.944], [-4.991, 1.553, 17.42], [-9.188, 1.656, 17.275], [-0.822, 1.553, 17.43], [-5.003, 4.316, 17.406], [-9.197, 4.382, 17.483], [-0.815, 4.326, 17.424], [-7.1, 5.69, 18.777], [-11.297, 5.689, 18.822], [-2.904, 5.673, 18.909], [-7.083, 2.957, 18.906], [-11.32, 2.955, 18.882], [-2.897, 2.947, 18.905], [-4.993, 4.326, 20.319], [-9.204, 4.314, 20.328], [-0.814, 4.33, 20.348], [-4.991, 1.595, 20.339], [-9.204, 1.575, 20.256], [-0.817, 1.59, 20.384]]}}], "notes_on_the_results": {"notes": ["the search could add or remove atoms at the chemical potentials given, as if from a reservoir, and the interface energy includes what that gained; had the two crystals been their only source, with pure elements left over or the alloy's proportions shifted, the same cells would give 2.36 J/m², or less if those elements reacted in turn"]}, "run_times": ["structure search with the learned potential PET-MAD, 2 runs (75 to 197 atoms): 350 to 836 s each on 16 vCPUs (AMD EPYC, Intel Xeon).", "r²SCAN relaxation in our DFT code (197 atoms): 599 s on 16 vCPUs (AMD EPYC).", "r²SCAN single point in our DFT code (197 atoms): 854 s on 16 vCPUs (AMD EPYC)."]}